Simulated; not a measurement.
{"formula": "CaY4Sb5", "space_group": "Immm", "property": "orbital make-up of the electronic states", "method": {"name": "r²SCAN+rVV10, with Löwdin's projections of the states", "program": "our DFT code", "known_error": "In our tests on 61 crystals, our DFT code and VASP agreed within 0.05 eV on a centre and 1 point on a share nine times in ten, but another choice of orbitals often changes a share by 10 to 60% of itself, and typically moves a centre by 0.1 eV, or by 0.3 for an early metal's d and 0.7 for a metal's p."}, "notes": ["Our DFT code projects the states on free atoms' orbitals, made orthogonal by Löwdin's method, and our own script averages over energy, so counts and shares are approximate.", "A shell's centre is the mean energy of the middle 80% of its filled states, over all its element's atoms, and its marks are the means around their 10% and 90% points. Its count includes its share of the bonds, so a formally empty shell has one too.", "Energies are from the Fermi level, and states are counted down to −17 eV. A shell may have gaps between its marks, so its centre is a mean and needn't be a level. Weight in a distant band can pull a mark far out, and the centre too.", "Densities of states are of both spins, and are converged to about 5%, except beside narrow peaks and in dips. Those at the Fermi level are averaged over about 0.1 eV, so beside a steep edge they take in its tail.", "The rest of the states lies in shells that aren't named, such as most elements' outer s, or in no orbital, as between the atoms. Most metals' empty p shells aren't projected on, so their neighbours' counts and shares take in part of that weight.", "The empty d shell of Ca is projected on for the shares, and not for the counts.", "The d shells of Ca and Y are wide enough to take in part of the neighbours' states, so their weight in the filled states and at the Fermi level can be too high.", "These states are calculated without spin–orbit coupling, which would split Sb 5p."], "values": {"filled_shells": {"Y 4d": {"electrons_per_atom": 2.0, "centre_eV": null, "lower_mark_eV": null, "upper_mark_eV": -0.6}, "Sb 5s": {"electrons_per_atom": 1.6, "centre_eV": -8.46, "lower_mark_eV": -9.0, "upper_mark_eV": -7.6}, "Sb 5p": {"electrons_per_atom": 4.0, "centre_eV": -1.56, "lower_mark_eV": -2.9, "upper_mark_eV": -0.5}}, "states_at_the_fermi_level_per_eV_per_atom": 0.26, "mean_states_per_eV_per_atom_in_ranges_from_the_fermi_level": {"−1.5 to 0 eV": 1.04, "−0.3 to 0 eV": 0.38, "0 to 0.3 eV": 0.19, "0 to 1.5 eV": 0.14}, "shares_at_the_fermi_level_percent": {"Sb 5p": 69, "Y 4d": 23, "Ca 3d": 5, "Sb 5s": 1, "the rest": 2}, "states_at_the_fermi_level_per_eV_per_atom_of_its_element": {"Ca 3d": 0.14, "Y 4d": 0.15, "Sb 5s": 0.003, "Sb 5p": 0.35}}, "structure": {"cell": {"a": 4.388, "b": 6.206, "c": 22.042}, "sites": [["Ca", "2a", 0, 0, 0], ["Y", "4i", 0, 0, 0.2005], ["Y", "4i", 0, 0, 0.4014], ["Sb", "2d", 0.5, 0, 0.5], ["Sb", "4j", 0.5, 0, 0.1039], ["Sb", "4j", 0.5, 0, 0.3006]], "relaxed_in": "r²SCAN+rVV10", "starting_structure": "a calculated one from the Alexandria database"}, "ground_state": {"method": "r²SCAN+rVV10", "program": "our DFT code", "energy_above_hull_meV_per_atom": 34, "magnetic_order": "none"}, "notes_on_the_results": {"notes": ["Part of Y 4d lies far down, among the s bands, which pull its lower mark down to −7.2 eV, and can pull its centre too, which comes out at −1.96 eV, so neither is given as a value.", "Within 1.5 eV of the Fermi level the density of states, per eV and atom and averaged over about 0.1 eV, is highest (1.84) at −1.25 eV. It stays above half of that from −1.68 to −0.43 eV, which reaches beyond those 1.5 eV. Within 1.5 eV of the Fermi level it is lowest (0.079) at +0.60 eV."]}, "run_times": {"this_property": ["Our DFT code, r²SCAN+rVV10 single point with density of states, 2 runs (10 atoms, 8×8×8 k-mesh, 15×15×15 k-mesh for the density of states): 66 to 69 s each on 16 vCPUs (AMD EPYC).", "Of these, the runs added for the analysis of the shells (methods run: r²SCAN+rVV10) used 18 vCPU-minutes.", "Of these, the runs added for the analysis of the Fermi level (methods run: r²SCAN+rVV10) used 18 vCPU-minutes.", "A calculation may also rest on runs that weren't added for it."]}}